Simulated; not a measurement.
{"formula": "K2AgFeCl6", "space_group": "P2_1/c", "property": "refractive index and optical absorption", "method": {"name": "r²SCAN+U+rVV10 by independent particles, moved to HSE06's gap, without excitons, local fields, phonons or spin–orbit coupling", "program": "dft", "known_error": "We have no test on magnets, and in our tests on 54 other crystals with direct gaps over 1.2 eV, it missed the refractive index measured below the gap by 3% on average."}, "notes": ["In a magnet one shift for all transitions is crude, and those within an ion's own shell, which colour many such crystals, are missing.", "The onsets share the error of HSE06's gap. In our tests on 44 magnetic insulators of 3d metals, HSE06 missed the measured gap, mostly an edge of absorption, by 0.7 eV on average, and was usually too wide.", "Coordinates of k are in the reciprocal axes of the conventional cell.", "The remaining notes are on the crystal's structure and ground state.", "In our tests on five chlorides and bromides, the gap in r²SCAN with a U was up to 1.5 eV too narrow.", "r²SCAN+U+rVV10 can choose the wrong magnetic order, or give one to a crystal that really has none."], "structure": {"cell": {"a": 6.904, "b": 7.127, "c": 12.073, "beta": 124.57}, "sites": [["K", "4e", 0.2312, 0.0635, 0.7506], ["Ag", "2a", 0, 0, 0], ["Fe", "2d", 0.5, 0, 0.5], ["Cl", "4e", 0.1786, 0.188, 0.4629], ["Cl", "4e", 0.28, 0.7179, 0.466], ["Cl", "4e", 0.3364, 0.0058, 0.2639]], "relaxed_in": "r²SCAN+U+rVV10 (U = 2.5 eV on Fe)", "starting_structure": "a calculated one from the Alexandria database"}, "values": {"refractive_index_at_long_wavelengths": 2.0, "electronic_permittivity": 4.02, "refractive_index_at_589_nm": 2.28, "refractive_index_at_589_nm_by_polarisation": {"along a": 2.25, "along b": 2.28, "perpendicular to the ab plane": 2.31}, "birefringence_at_long_wavelengths": 0.038, "birefringence_at_589_nm": 0.057, "abbe_number": null, "onset_of_direct_absorption_at_1_per_μm_eV": 2.45, "onset_above_band_gap_eV": 0.29, "onset_of_direct_absorption_at_10_per_μm_eV": 2.55, "direct_absorption_at_589_nm_per_μm": 0, "efficiency_of_an_ideal_solar_cell_0.5_μm_thick_by_direct_absorption_percent": 11.9}, "ground_state": {"method": "r²SCAN+U+rVV10", "program": "dft", "energy_above_hull_meV_per_atom": 0, "magnetic_order": "antiferromagnetic"}, "notes_on_the_results": {"notes": ["Every transition is moved up by 0.90 eV, which makes the least direct gap 2.23 eV, as in HSE06. The band gap in HSE06 is 2.16 eV, and without phonons nothing is absorbed between the two.", "The transition across r²SCAN+U+rVV10's least direct gap, at the zone-boundary point k = (0, 0, 0.5), is forbidden or nearly so: its Kane energy 2|p|²/m is under 0.01 eV. The first transition at that point whose mean Kane energy is 1 eV or more lies 0.54 eV higher.", "The polarisations' onsets lie close together: their spread, from where one reaches 1 per μm to where all do, is 0.04 eV.", "Up to 9 eV, the mean ε₂, smoothed by 0.1 eV, has peaks of 7.5 at 2.9 eV, 2.4 at 4.2 eV and 1.5 at 6.5 eV.", "The mean index rises by 0.6182 from 656 to 486 nm, for an Abbe number of 2.1, which doesn't count, since the crystal absorbs at or near those wavelengths.", "Sunlight (AM1.5G) offers 11.4 mA/cm² above the band gap of 2.16 eV, of which a film 500 nm thick on a mirror, with no reflection at its front, absorbs 7.0 by direct transitions. With only the radiative loss of a perfect absorber with that gap, a film's efficiency would be 11.9%."]}, "run_times": {"this_property": ["HSE06 single point with band energies (20 atoms, 18 k-points, bands at 8 k-points, spin-polarised): 49 s on 16 vCPUs (AMD EPYC).", "r²SCAN+U+rVV10 single point with independent-particle optics (20 atoms, 90 k-points, 45-point k-mesh for the optics, 195 bands, k·p interpolation between the k-points, spin-polarised): 87 s on 16 vCPUs (AMD EPYC).", "r²SCAN+U+rVV10 single point with independent-particle optics (20 atoms, 90 k-points, 1 k-point for the optics, 40 empty bands, spin-polarised): 77 s on 16 vCPUs (AMD EPYC).", "Together these used 57 vCPU-minutes."]}}